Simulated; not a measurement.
{"formula": "ScMgCo", "space_group": "Cmcm", "property": "relaxed structure and formation energy", "method": {"name": "r²SCAN", "program": "dft", "known_error": "On magnetic metals in our tests, it missed measured formation enthalpies by 0.08 eV per atom and volumes by 2% on average. Its competing phases and elements may have used any of our builds. Put on one zero, their energies agreed within 0.13 meV per atom in nine of ten, but about one magnetic run in fifty ended in another state."}, "notes": ["A learned potential took the relaxation's first steps, and DFT finished it. No distortion of lower symmetry was looked for, except any that an order of spins or orbitals brings, so the crystal may be unstable against one.", "The hull is built from a list of measured and predicted phases of these elements, in the same method. Most of those were relaxed by a learned potential and then loosely by DFT, which in a few left the potential's cell as it was.", "In our tests the cohesive energies of 22 transition metals missed by 0.4 eV per atom on average, and a compound carries its elements' errors in proportion.", "The states at the Fermi level are averaged over about 0.1 eV.", "The formation energy is relative to hcp Sc (ferromagnetic in r²SCAN, unlike the real metal; the moments lower that metal by about 40 meV per Sc atom), hcp Mg and ferromagnetic fcc Co (lower in r²SCAN than its usual form).", "Our list of phases has no other structure of this formula, so none was compared.", "r²SCAN puts the magnetic metals Cr, Fe and Co too low in energy beside many of their compounds, so one that has been made can seem unstable, most of all where that element is among its competing phases. In our tests, the formation energies of CoSb, Co₂P, Zr₂Co, HfCo₂, FeGe, FeSi and Cr₃Si lay about 0.1 to 0.2 eV per atom above measured ones, but those of Pt's alloys with Cr or Fe (CrPt₃, FePt, FePt₃ and Fe₃Pt) lay about as far below.", "r²SCAN can give a metal moments that are too large, or that the real one lacks, and can choose the wrong order."], "structure": {"cell": {"a": 3.425, "b": 18, "c": 3.673}, "sites": [["Sc", "4c", 0, 0.0852, 0.25], ["Mg", "4c", 0, 0.3016, 0.25], ["Co", "4c", 0, 0.4593, 0.25]], "relaxed_in": "r²SCAN", "before_relaxation": {"source": "a calculated one from the Alexandria database", "space_group": "Cmcm", "cell": {"a": 3.509, "b": 17.335, "c": 3.674}, "sites": [["Sc", "4c", 0, 0.0825, 0.25], ["Mg", "4c", 0, 0.3023, 0.25], ["Co", "4c", 0, 0.4583, 0.25]]}}, "values": {"formation_energy_eV_per_atom": -0.127, "energy_above_hull_meV_per_atom": 71, "cohesive_energy_eV_per_atom": 3.62, "band_gap_eV": 0.0, "states_at_fermi_level_per_eV_per_atom": 0.54, "unenhanced_sommerfeld_coefficient_mJ_per_K2_per_mol_of_atoms": 1.28, "density_g_per_cm3": 3.76, "volume_Å3_per_atom": 18.87, "magnetic_order": "ferromagnetic", "kind_of_order_is_decided_in_this_method": true, "net_moment_μB_per_formula_unit": 0.79, "dimensions_of_bonding": 3, "is_polar": false, "nearest_neighbours_Å": {"Co–Co": 2.35, "Sc–Co": 2.64, "Mg–Co": 2.84}, "neighbours": {"Sc": "6 Co (4 at 2.64 and 2 at 2.84 Å), 4 Mg at 3.23 Å and 2 Sc at 3.43 Å", "Mg": "1 Co at 2.84 Å, 8 Mg (4 at 3.12, 2 at 3.43 and 2 at 3.67 Å) and 4 Sc at 3.23 Å", "Co": "2 Co at 2.35 Å (103° apart), 6 Sc (4 at 2.64 and 2 at 2.84 Å) and 1 Mg at 2.84 Å"}, "lowest_mixture_of_other_formulas": [{"formula": "Sc3MgCo2", "space_group": "P4/mmm", "share_of_atoms": 0.5, "formation_energy_eV_per_atom": -0.259, "structure_is_from": "OQMD"}, {"formula": "ScCo2", "space_group": "Fd-3m", "share_of_atoms": 0.25, "formation_energy_eV_per_atom": -0.275, "structure_is_from": "the Materials Project"}, {"formula": "Mg", "share_of_atoms": 0.25}], "energy_above_that_mixture_meV_per_atom": 71}, "run_times": {"relaxation_and_ground_state": ["The learned potential PET-OMat, first guess at the structure, which DFT may not use (6 atoms): 10 s on 4 vCPUs (AMD EPYC).", "r²SCAN single point, 7 runs (6 atoms): from 9 s (80 k-points, spin-polarised) to 25 s (800 k-points, spin-polarised) on 4 vCPUs (AMD EPYC), summing to 97 s.", "r²SCAN single point, 9 runs (spin-polarised): from 9 s (12 atoms, 216 k-points, light settings) to 37 s (24 atoms, 132 k-points, light settings) on 16 vCPUs (AMD EPYC), summing to 2.8 min.", "r²SCAN relaxation, 6 runs (spin-polarised): from 16 s (6 atoms, 432 k-points, 6 steps) to 43 s (12 atoms, 168 k-points, 7 steps) on 16 vCPUs (AMD EPYC), summing to 2.7 min.", "r²SCAN single point with band energies (6 atoms, 800 k-points, bands at 334 k-points, spin-polarised): 18 s on 16 vCPUs (AMD EPYC).", "Together these used 1.7 vCPU-hours."]}}